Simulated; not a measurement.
{"material": "amorphous C₄₂H₃₆Si₂₂ at 2.080 g/cm³", "family": "covalent amorphous films", "design": {"base": "C", "second": "Si", "second_percent": 22, "third": "H", "third_percent": 36, "fourth": null, "fourth_percent": 0, "packing": 89}, "nominal_atomic_percent": {"C": 42.0, "H": 36.0, "Si": 22.0}, "method": "One cell of this glass, which learned potentials quenched from the melt and DFT then relaxed. One cell's values scatter about the glass's. Springs hindered gas molecules from forming while it was hot, and where there is Si they also hinder any O from bonding to C or H. The density is an input. So fast a quench leaves far more dangling bonds than a real film has, and the composition may really crystallise or unmix. VASP then calculated the cells in r²SCAN+rVV10 at one k-point, without spin. A cell counts as relaxed if no force is over 0.15 eV/Å. A learned potential proposes how the ions follow a strain or a field, and directions in which it slides are pinned. That can leave one cell's modulus a fifth too high. The moduli are Voigt's averages, an upper bound. Neighbours are counted within 0.4 Å of the sum of their covalent radii but not across four-membered rings, and their means are over the atoms other than hydrogen. The mean bond length averages each kind of bond's median, and leaves out bonds to hydrogen. The formation energy is from the elements' crystals and molecules, whose runs had their own cutoff and k-meshes, with no correction. The electrons' responses are plain r²SCAN's. The spectrum is of independent electrons on a finer mesh, with the empty bands raised by HSE06's shift. The index is at 633 nm, from ε∞ in a finite field, with that spectrum's dispersion. A defect's absorption can pull a cell's index below √ε∞.", "check_against_measurements": {"summary": "Against measurements on deposited films, at their measured densities, this method's mean error, and its root-mean-square error in a change, were: Young's modulus 15% high and 31% (9 cases, and 4 with no value); index 31% high and 76% (10 cases, and 7 with no value); dielectric constant κ 4% low and 23% (13 cases, and 1 with no value). Over amorphous materials of all sorts, they were 1% high and 2% for 50 bond lengths, and 1% high and 13% for 53 coordination numbers. The index did no better than predicting no change. No formation energy or thermal conductivity was compared.", "properties": {"Young's modulus": {"bar": "missed, with an error in a change of 31%, against a bar of 22% and 143% for predicting no change", "least_change_taken_as_resolved": "37%"}, "dielectric constant κ": {"bar": "missed, with an error in a change of 23%, against a bar of 15% and 40% for predicting no change", "least_change_taken_as_resolved": "27%"}, "mean bond length": {"bar": "missed, with an error in a change of 2.7% among films, against a bar of 2% and 22% for predicting no change", "least_change_taken_as_resolved": "4%"}, "mean coordination number": {"bar": "missed, with an error in a change of 13% (15% among films), against a bar of 10% and 69% for predicting no change", "least_change_taken_as_resolved": "17%"}}, "failed": {"refractive index": "an error in a change of 76%, against a bar of 3.5% and 18% for predicting no change"}}, "atoms_in_the_cell": {"C": 56, "H": 48, "Si": 30}, "density_g_per_cm3": 2.08, "youngs_modulus_gpa": 149.041, "mean_coordination": 3.953, "mean_bond_length_angstrom": 1.838, "formation_energy_ev_per_atom": 0.054, "pressure_gpa": -0.399, "refractive_index": 2.191, "bulk_modulus_gpa": 87.92, "shear_modulus_gpa": 61.209, "electronic_dielectric_constant": 4.635, "hse06_gap_between_levels_at_gamma_ev": 1.446, "failures": ["It gave no ions' response. The learned potential, which proposes the ions' moves, kept sliding into other minima."], "structure_from_the_learned_potential": {"cubic_cell_side_angstrom": 10.767, "positions_angstrom": {"C": [[3.968, 5.026, 10.655], [5.563, 2.984, 10.579], [6.614, 1.409, 5.364], [1.559, 0.131, 0.483], [8.833, 2.315, 0.103], [3.069, 6.108, 5.893], [1.188, 6.88, 8.467], [9.189, 7.68, 7.148], [7.901, 5.031, 6.318], [7.575, 2.342, 8.202], [3.862, 8.948, 9.96], [4.263, 0.723, 0.243], [0.243, 5.591, 5.809], [1.169, 2.375, 2.718], [5.11, 2.747, 1.276], [7.842, 10.415, 9.677], [9.911, 8.804, 1.825], [10.346, 0.77, 8.957], [0.298, 4.161, 5.227], [4.399, 3.789, 9.878], [5.85, 1.942, 4.16], [6.089, 7.65, 8.207], [6.319, 10.429, 9.683], [5.521, 4.254, 6.63], [9.373, 9.262, 4.378], [4.748, 1.766, 7.923], [6.602, 8.567, 5.49], [8.093, 10.496, 6.754], [8.662, 10.529, 3.703], [10.188, 3.725, 8.173], [8.261, 6.136, 9.768], [3.109, 3.058, 4.883], [2.62, 0.859, 8.513], [1.522, 10.182, 3.954], [4.589, 8.67, 0.56], [2.81, 10.457, 4.752], [6.433, 5.349, 5.997], [3.906, 7.405, 5.834], [7.332, 10.149, 2.955], [10.11, 8.878, 9.665], [6.875, 0.28, 1.779], [9.552, 8.25, 3.253], [1.344, 2.974, 10.352], [9.635, 10.29, 1.387], [2.299, 3.965, 7.52], [2.018, 5.254, 2.892], [0.849, 1.504, 6.287], [8.515, 9.004, 9.712], [9.643, 0.386, 2.66], [4.455, 10.176, 7.121], [10.524, 1.018, 5.291], [3.862, 1.766, 1.245], [1.086, 9.427, 6.877], [3.737, 0.828, 7.392], [7.648, 4.85, 9.286], [9.264, 5.094, 2.325]], "H": [[1.529, 6.152, 3.273], [1.293, 4.037, 10.624], [6.335, 5.314, 4.903], [3.696, 10.455, 4.103], [1.652, 5.114, 1.876], [1.654, 9.398, 3.207], [2.536, 6.067, 4.947], [3.384, 4.793, 0.772], [5.656, 3.009, 4.306], [8.638, 7.656, 3.152], [4.773, 4.138, 8.924], [9.884, 5.894, 1.928], [6.505, 10.114, 3.657], [6.611, 5.082, 9.019], [5.64, 6.921, 8.894], [5.493, 4.547, 7.681], [4.867, 1.478, 4.142], [8.963, 5.329, 3.345], [4.109, 7.565, 4.762], [0.526, 6.386, 5.098], [1.722, 10.249, 1.349], [5.2, 7.766, 0.509], [0.753, 6.293, 9.28], [3.876, 8.538, 1.379], [9.328, 6.023, 9.977], [3.259, 8.089, 9.681], [2.069, 7.347, 8.897], [3.088, 5.464, 2.838], [8.377, 4.975, 1.708], [10.324, 7.515, 3.498], [7.824, 6.457, 10.722], [9.84, 4.17, 2.334], [9.265, 1.396, 2.437], [4.857, 3.708, 1.736], [10.338, 8.002, 10.276], [4.839, 5.601, 0.221], [10.079, 3.853, 4.867], [9.456, 8.094, 1.142], [9.072, 2.852, 1.02], [10.594, 4.656, 8.582], [7.424, 9.122, 2.587], [7.595, 2.875, 2.441], [3.798, 1.31, 2.248], [0.224, 8.63, 1.706], [3.36, 5.679, 10.025], [3.82, 2.951, 4.073], [8.225, 8.599, 10.69], [6.452, 8.388, 4.427]], "Si": [[8.523, 0.838, 5.287], [0.976, 0.409, 7.767], [0.198, 9.916, 5.215], [5.57, 10.288, 0.64], [1.893, 1.979, 1.106], [3.089, 9.196, 6.202], [0.679, 3.252, 6.808], [7.369, 3.16, 9.983], [3.658, 4.279, 6.197], [2.719, 1.373, 5.729], [6.217, 10.386, 6.157], [8.517, 0.661, 8.294], [6.144, 2.431, 6.963], [1.699, 5.739, 7.105], [2.794, 2.847, 9.014], [8.291, 0.473, 0.537], [8.381, 3.987, 7.779], [7.949, 7.605, 8.61], [9.3, 6.07, 6.312], [8.39, 8.866, 5.945], [5.209, 9.288, 8.66], [10.701, 10.451, 10.522], [1.591, 3.685, 3.882], [6.424, 1.975, 2.392], [0.05, 8.287, 7.97], [10.4, 2.496, 9.642], [5.332, 1.345, 9.617], [5.737, 7.201, 6.42], [0.441, 0.958, 3.496], [2.962, 10.632, 10.094]]}}, "structure_relaxed_by_dft": {"cubic_cell_side_angstrom": 10.767, "positions_angstrom": {"C": [[4.054, 4.981, 10.377], [5.493, 2.847, 10.495], [6.683, 1.38, 5.31], [1.538, 0.155, 0.463], [8.75, 2.293, 0.106], [3.077, 6.242, 5.964], [1.145, 6.886, 8.505], [9.215, 7.669, 7.185], [7.881, 4.983, 6.274], [7.527, 2.271, 8.189], [3.841, 8.956, 9.885], [4.252, 0.634, 0.305], [0.213, 5.636, 5.823], [1.129, 2.44, 2.696], [5.073, 2.699, 1.218], [7.872, 10.354, 9.712], [10.012, 8.798, 1.853], [10.294, 0.785, 8.985], [0.27, 4.224, 5.193], [4.341, 3.619, 9.724], [5.843, 1.969, 4.166], [6.137, 7.6, 8.245], [6.355, 10.32, 9.779], [5.468, 4.187, 6.668], [9.453, 9.23, 4.38], [4.835, 1.137, 7.763], [6.685, 8.511, 5.493], [8.168, 10.482, 6.731], [8.715, 10.497, 3.718], [10.13, 3.726, 8.17], [8.254, 6.061, 9.777], [3.075, 3.201, 4.864], [2.509, 0.986, 8.562], [1.628, 10.274, 4.024], [4.494, 8.597, 0.532], [2.882, 10.621, 4.868], [6.387, 5.306, 6.007], [3.936, 7.552, 5.952], [7.379, 10.097, 2.994], [10.137, 8.87, 9.684], [6.856, 0.218, 1.826], [9.614, 8.217, 3.253], [1.218, 3.02, 10.401], [9.649, 10.261, 1.4], [2.23, 4.034, 7.514], [2.036, 5.334, 2.857], [0.798, 1.575, 6.293], [8.549, 8.955, 9.762], [9.682, 0.367, 2.672], [4.823, 10.321, 7.206], [10.51, 1.057, 5.271], [3.828, 1.743, 1.247], [1.115, 9.518, 6.949], [3.419, 1.255, 7.49], [7.597, 4.8, 9.262], [9.232, 5.077, 2.284]], "H": [[1.584, 6.258, 3.238], [1.118, 4.07, 10.728], [6.261, 5.262, 4.911], [3.796, 10.651, 4.253], [1.679, 5.219, 1.829], [1.829, 9.49, 3.287], [2.573, 6.209, 4.995], [3.48, 4.888, 0.534], [5.701, 3.045, 4.338], [8.679, 7.653, 3.136], [4.74, 3.839, 8.744], [9.843, 5.878, 1.865], [6.56, 10.061, 3.709], [6.567, 5.057, 8.979], [5.671, 6.857, 8.911], [5.491, 4.508, 7.71], [4.846, 1.53, 4.218], [8.938, 5.327, 3.305], [4.121, 7.757, 4.878], [0.429, 6.468, 5.122], [1.726, 10.268, 1.329], [5.05, 7.653, 0.46], [0.619, 6.275, 9.249], [3.722, 8.469, 1.303], [9.32, 5.907, 9.994], [3.232, 8.121, 9.543], [2.009, 7.299, 9.025], [3.122, 5.493, 2.823], [8.337, 4.948, 1.674], [10.368, 7.457, 3.486], [7.817, 6.376, 10.741], [9.815, 4.152, 2.299], [9.273, 1.373, 2.453], [4.858, 3.699, 1.627], [10.418, 7.989, 10.271], [4.997, 5.481, 10.626], [10.047, 3.929, 4.816], [9.648, 8.053, 1.148], [8.943, 2.874, 1.01], [10.49, 4.68, 8.578], [7.473, 9.075, 2.612], [7.571, 2.83, 2.432], [3.76, 1.309, 2.266], [0.344, 8.724, 1.81], [3.486, 5.636, 9.705], [3.807, 3.05, 4.075], [8.274, 8.557, 10.755], [6.543, 8.275, 4.436]], "Si": [[8.574, 0.848, 5.259], [0.883, 0.485, 7.776], [0.252, 9.953, 5.233], [5.545, 10.181, 0.714], [1.872, 1.992, 1.108], [3.165, 9.406, 6.334], [0.603, 3.314, 6.786], [7.298, 3.106, 9.947], [3.626, 4.369, 6.204], [2.617, 1.568, 5.727], [6.374, 10.345, 6.086], [8.499, 0.607, 8.311], [6.166, 2.303, 6.904], [1.66, 5.814, 7.111], [2.564, 3.019, 9.084], [8.274, 0.421, 0.578], [8.329, 3.947, 7.748], [7.989, 7.564, 8.652], [9.27, 6.05, 6.363], [8.471, 8.832, 5.949], [5.316, 9.231, 8.708], [10.679, 10.453, 10.539], [1.561, 3.772, 3.837], [6.384, 1.936, 2.383], [0.066, 8.322, 7.995], [10.292, 2.508, 9.658], [5.346, 1.145, 9.654], [5.763, 7.196, 6.457], [0.47, 0.998, 3.49], [2.949, 10.648, 10.108]]}}, "run_times": ["melt and quenches on learned NEPs in LAMMPS, and an anneal on PET-MAD-S 1.6, 6 runs (133 to 134 atoms): 8,302 to 13,198 s each on 4 vCPUs (AMD EPYC).", "r²SCAN+rVV10 relaxation in VASP, 5 runs (133 to 134 atoms): 387 to 2,158 s each on 16 vCPUs (AMD EPYC, Intel Xeon).", "r²SCAN response to a field in VASP, 3 runs (133 to 134 atoms): 1,110 to 1,501 s each on 16 vCPUs (AMD EPYC).", "r²SCAN+rVV10 force constants in VASP, 2 runs (133 atoms): 708 to 791 s each on 16 vCPUs (AMD EPYC, Intel Xeon).", "r²SCAN+rVV10 elastic constants in VASP, 5 runs (133 to 134 atoms): 656 to 1,375 s each on 16 vCPUs (AMD EPYC, Intel Xeon).", "HSE06 levels in VASP, 3 runs (133 to 134 atoms): 97 to 156 s each on 16 vCPUs (AMD EPYC).", "r²SCAN optical spectrum in VASP, 3 runs (133 to 134 atoms): 375 to 809 s each on 16 vCPUs (AMD EPYC, Intel Xeon).", "r²SCAN+rVV10 force constants in VASP, with no result: 427 s on 16 vCPUs (AMD EPYC)."]}